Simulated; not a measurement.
{"formula": "ZnCrPa2O8", "space_group": "C2/m", "property": "Bader charges", "method": {"name": "r²SCAN, with Bader's analysis of the density", "program": "our DFT code", "known_error": "In our tests on over 100 crystals, our DFT code's and VASP's mean charges of an element differed by 0.01 e in the median, and by about 0.3 e at most, in perchlorates, where our DFT code's match a calculation with all the electrons."}, "notes": ["Sites are numbered by element in the order of the structure's list, and are given only where an element's atoms differ by 0.05 e or more.", "A Bader charge is not an oxidation state: in a salt it's usually smaller, and in an alloy it also counts how the atoms share the space.", "Our own script averages the atoms' charges, and gives any maximum of the density on a bond between two like atoms of a non-metal or metalloid to those atoms.", "The values leave out spin–orbit coupling.", "The remaining notes are on the crystal's structure and ground state.", "Few compounds of Pa have been made, so a missing competing phase is likelier than usual.", "r²SCAN can choose the wrong magnetic order, or give one to a crystal that really has none."], "caution": "The crystal's structure or ground state is in some doubt; see the notes after the results.", "structure": {"cell": {"a": 6.3, "b": 6.611, "c": 7.166, "beta": 91.76}, "sites": [["Zn", "2a", 0, 0, 0], ["Cr", "2c", 0, 0, 0.5], ["Pa", "4i", 0.4643, 0, 0.7486], ["O", "4i", 0.2889, 0, 0.4768], ["O", "4i", 0.2969, 0, 0.0203], ["O", "8j", 0.0314, 0.1908, 0.7123]], "relaxed_in": "r²SCAN", "starting_structure": "a calculated one from the Alexandria database"}, "values": {"mean_charges_e": {"Zn": 1.36, "Cr": 2.09, "Pa": 3.0, "O": -1.18}, "charges_of_unlike_sites_e": {"O1": -1.14, "O2": -1.24, "O3": -1.18}, "mean_basin_volumes_Å3": {"Zn": 10.5, "Cr": 7.0, "Pa": 15.5, "O": 12.6}}, "ground_state": {"method": "r²SCAN", "program": "our DFT code", "energy_above_hull_meV_per_atom": 151, "magnetic_order": "antiferromagnetic"}, "notes_on_the_results": {"notes": ["The remaining notes are on the crystal's structure and ground state.", "Without a U, the gap in r²SCAN of a compound with moments on an open d shell can be several times too narrow."]}, "run_times": {"this_property": ["Our DFT code, r²SCAN single point with Bader charges (24 atoms, 128 k-points, spin-polarised): 34 s on 16 vCPUs (Intel Xeon)."]}}